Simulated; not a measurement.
{"formula": "MoCoNi2", "space_group": "Cmcm", "property": "plasma frequency and Fermi velocity", "method": {"name": "r²SCAN", "program": "The DFT code and BoltzTraP2 26.3.1", "known_error": "In our tests on 28 metals, its plasma frequencies missed the measured ones by 13% in the median and were mostly too high, most of all in the magnets Fe and FeSn, at 1.7 and 2.6 times the measured."}, "notes": ["BoltzTraP2 interpolated the bands from 3432 irreducible k-points. The sums over the Fermi surface are at 300 K, without spin–orbit coupling. The plasma frequency is Drude's, unscreened. All electrons are taken to have one mean free path λ, which isn't calculated. Correlations that make electrons heavier are left out.", "These are the figures of the magnetic order that is given, and can change much with that order.", "The remaining notes are on the crystal's structure and ground state.", "r²SCAN puts the magnetic metals Cr, Fe and Co too low in energy beside many of their compounds, so one that has been made can seem unstable, most of all where that element is among its competing phases.", "r²SCAN can give a metal moments that are too large, or that the real one lacks, and can choose the wrong order."], "values": {"plasma_frequency_eV": 2.49, "rms_fermi_velocity_1e5_m_per_s": 2.01, "resistivity_times_mean_free_path_1e-16_ohm_m2": 18.5, "lowest_plasma_frequency_eV": 2.0, "highest_plasma_frequency_eV": 3.22, "resistivity_times_mean_free_path_along_best_axis_1e-16_ohm_m2": 12.8, "resistivity_times_mean_free_path_along_worst_axis_1e-16_ohm_m2": 23.8}, "structure": {"cell": {"a": 5.007, "b": 8.899, "c": 4.163}, "sites": [["Mo", "4c", 0, 0.173, 0.25], ["Co", "4c", 0, 0.6679, 0.25], ["Ni", "8g", 0.2469, 0.4222, 0.25]], "relaxed_in": "r²SCAN", "starting_structure": "a calculated one from the Alexandria database"}, "ground_state": {"method": "r²SCAN", "program": "dft", "energy_above_hull_meV_per_atom": 71, "magnetic_order": "antiferromagnetic"}, "notes_on_the_results": {"notes": ["The plasma frequency is 3.22 eV along a, 2.05 along b and 2.00 along c, with a root mean square of 2.49. On their own k-mesh, these sums have 0.68 states per eV and atom at the Fermi level.", "The resistivity times λ is 12.8 × 10⁻¹⁶ Ω m² along a, 23.7 along c and 23.8 along b, with a harmonic mean of 18.5."]}, "run_times": {"this_property": ["r²SCAN single point with band energies, 29 runs (16 atoms, 448 k-points, spin-polarised): from 25 s (bands at 80 k-points) to 1.7 min (bands at 260 k-points) on 16 vCPUs (AMD EPYC), summing to 25 min.", "BoltzTraP2, band interpolation and Boltzmann transport, 4 runs (16 atoms): from 6 s (24 bands, 80 irreducible k-points) to 18 s (26 bands, 1,296 irreducible k-points) on 4 vCPUs (AMD EPYC), summing to 40 s.", "BoltzTraP2, band interpolation and Boltzmann transport (16 atoms, 26 bands, 3,432 irreducible k-points): 49 s on 32 vCPUs (AMD EPYC).", "Together these used 7.3 vCPU-hours."]}}